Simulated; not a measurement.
{"property": "XPS core-level shifts at a defect", "host": "bixbyite Sc₂O₃", "formula": "Sc2O3", "space_group": "Ia-3", "defect": "Al on a site of Sc next to an interstitial H", "symbol": "Al_Sc–H_i(+1)", "charge": 1, "series": ["Core-level shifts of Al in bixbyite Sc₂O₃", "Core-level shifts of the host's atoms around a guest on a site of Sc next to an interstitial H in bixbyite Sc₂O₃"], "method": "Every value is calculated by DFT, and not measured, in the plane-wave PAW program VASP 6.6.1. The cell has 160 sites, on a lattice from r²SCAN in our DFT code, with one mean-value k-point, a cutoff of 410 eV and the PAW files Al_GW, H, O and Sc_sv. The start is the lowest state of this charge in an earlier search of many sites, shapes and spins, in r²SCAN and HSE06. Its relaxation is in the meta-GGA r²SCAN, as a closed shell. That state's bonds, charges and core levels are used to choose at most three atoms, within 5.5 Å of the defect. On that structure, r²SCAN, the screened hybrid HSE06 and the GGA PBEsol give each one's binding energy as the difference of two total energies (ΔSCF), without and with a whole core hole. Its electron leaves the cell, the valence electrons relax, and the atoms and the other core electrons are held. The hole has no spin, and there is no spin–orbit coupling. Such an energy holds a constant of the PAW file, so only its shift is given, from a reference in the same supercell. Our own code aligns each cell with the perfect one by its far atoms' core levels, and takes out the potential of a charged defect's images, as Kumagai and Oba's point charges (Phys. Rev. B 89, 195205) in the crystal's calculated static permittivity. Bader charges are from critic2, with the smooth valence density summed in the whole density's basins, so they can differ from all-electron ones. The warm-ups start from neutral atoms' density, which in a charged cell draws a harmless warning from VASP's mixer (BRMIX).", "definitions": "A positive shift is to a higher binding energy. It's that between two peaks of one sample, with one Fermi level, in the limit of few defects. A defect that moves the Fermi level also moves all the peaks together, which isn't counted. A charged defect's own potential is counted, with no screening by free carriers or by a nearby defect of the other sign. The initial-state part is from the Kohn–Sham core level in the ground state, and the screening part is the rest, which is negative where the electrons screen the hole better than at the reference. The final state is the one that an SCF with a closed shell reached, and there are no satellites, widths or intensities. Few atoms lie beside a dilute defect, so a shift doesn't show that its peak could be seen. A small v is a vacancy.", "lab_check": "This method missed its lab check, whose mark was a mean miss of 25%. On 36 shifts of a host's atom with one or two known bonds changed, r²SCAN's mean miss was 0.63 eV, or 56% of the measured shifts' mean size (59% in HSE06 and 52% in PBEsol). Of the 34 that were measured at 0.3 eV or more, it gave 33 the right sign and 1 almost no shift, but it gave the smaller shift of Si–H in silicon the wrong sign. All are lines of O, C, Si, Ge or As, so no metal's line was checked, and none was measured at a lone defect in a bulk crystal. They are of the same bond at a surface, at an interface or in a film, where its strain, screening and charge differ. Our shift was too large in 13 of the 14 where our defect was charged (mostly O–H), and too small in 15 of the 22 where it was neutral. On 6 shifts between two forms of a guest, mostly in heavily doped or implanted samples, r²SCAN's mean miss was 2.55 eV (89%), with every sign right. Most of that miss is from two shifts in SiO₂ between forms of opposite charge, which it made about 2.5 times too large.", "known_error": "In our tests in r²SCAN, a cell about twice as large moved 35 shifts at 16 charged defects by a mean 0.02 eV (1.5% of their mean size) and at most 0.08, and 12 shifts at 6 neutral ones by a mean 0.04 eV (6%) and at most 0.15, at a deep defect in silicon. A cutoff of 600 eV with harder PAW files for the light elements moved 20 shifts by a mean 0.01 eV (0.7%). Like atoms' core levels in the perfect cells differ by up to 0.04 eV, and mostly by under 0.01, so a shift of under 0.1 eV means little. Searching 61 defects again, with three times the random moves, found a lower state at 7 of their 183 stable charges (4%).", "notes": ["H has no core level.", "In our tests on a few gas molecules, the frozen core of this PAW file for Al put two Al 2p shifts a mean 0.15 eV (12%) off all-electron ΔSCF's in PySCF."], "lines": [{"line": "Al 2p", "atom": "Al2", "which": "the defect's own Al", "neighbours_in_r²SCAN": "6 O at 1.88 to 2.06 Å", "Bader_charge_in_r²SCAN_e": 2.52, "against": "the line of Al_Sc(0) in the same crystal", "shift_eV": {"r²SCAN": 0.32, "HSE06": 0.34, "PBEsol": 0.3}, "agreement_between_methods": "The three methods agree on the sign. They span 0.04 eV, or 13% of their mean size.", "parts_in_r²SCAN_eV": {"initial_state": 0.3, "screening": 0.02}, "alignment_and_images_included_in_r²SCAN_eV": 0.21, "reference_sites_in_r²SCAN": [{"neighbours": "6 O at 1.97 Å", "Bader_charge_e": 2.52}]}, {"line": "O 1s", "atom": "O3", "which": "an O that is bonded to H, and is on or near a site of its own, 1.0 Å from the nearest part of the defect", "neighbours_in_r²SCAN": "1 H at 0.99 Å, 1 Al at 2.06 Å, 3 Sc at 2.24 to 2.39 Å and 1 O at 2.60 Å", "Bader_charge_in_r²SCAN_e": -1.48, "against": "the line of O in the perfect crystal", "shift_eV": {"r²SCAN": 2.43, "HSE06": 2.46, "PBEsol": 2.23}, "agreement_between_methods": "The three methods agree on the sign. They span 0.23 eV, or 10% of their mean size.", "parts_in_r²SCAN_eV": {"initial_state": 1.69, "screening": 0.74}, "alignment_and_images_included_in_r²SCAN_eV": 0.19, "reference_sites_in_r²SCAN": [{"neighbours": "4 Sc at 2.08 to 2.16 Å", "Bader_charge_e": -1.38}]}, {"line": "Sc 2p", "atom": "Sc10", "which": "the Sc whose bonds the defect changes most, or one of several such, which is on or near a site of its own, 2.2 Å from the nearest part of the defect", "neighbours_in_r²SCAN": "6 O at 2.06 to 2.24 Å and 1 H at 2.18 Å", "Bader_charge_in_r²SCAN_e": 2.05, "against": "the line of Sc on the same kind of site in the perfect crystal", "shift_eV": {"r²SCAN": 0.25, "HSE06": 0.28, "PBEsol": 0.23}, "shift_from_the_mean_line_of_all_its_sites_eV": {"r²SCAN": 0.23, "HSE06": 0.25, "PBEsol": 0.2}, "agreement_between_methods": "The three methods agree on the sign. They span 0.05 eV, or 20% of their mean size.", "parts_in_r²SCAN_eV": {"initial_state": 0.28, "screening": -0.03}, "alignment_and_images_included_in_r²SCAN_eV": 0.18, "reference_sites_in_r²SCAN": [{"share": 0.25, "neighbours": "6 O at 2.12 Å", "Bader_charge_e": 2.08, "shift_from_the_mean_eV": 0.07}, {"is_this_atom's": true, "share": 0.75, "neighbours": "6 O at 2.08 to 2.16 Å", "Bader_charge_e": 2.07, "shift_from_the_mean_eV": -0.02}]}], "structure_in_r²SCAN": {"shape": "One H lies between the sites, with 1 O at 0.99 Å. One Al lies on a 6-fold site of Sc, with 6 O at 1.88 to 2.06 Å and 1 H at 2.38 Å. Those two atoms are 2.38 Å apart. The site of Sc that holds Al is of kind 1 of 2, which has 6 O at 2.12 Å in the perfect crystal.", "largest_force_eV_per_Å": 0.02, "triplet_above_the_closed_shell_at_this_structure_and_k_point_eV": 4.62, "nearest_and_most_shifted_atoms": {"columns": "atom, x, y and z (Å from the defect's middle), Bader charge (e), and initial-state shift (eV; Al 2p, O 1s and Sc 2p) from its own site in the perfect crystal, or for one of the defect's own atoms from its reference", "rows": ["H1 0.063 1.100 -0.450 +0.65 –", "Al2 -0.063 -1.100 0.450 +2.52 +0.30", "O3 0.667 0.385 -0.784 -1.48 +1.69", "O4 -0.923 2.440 -0.922 -1.40 +0.51", "O5 -0.871 -2.330 1.626 -1.47 +0.14", "O6 1.250 -2.193 -0.458 -1.47 +0.19", "O7 -1.280 -1.836 -0.903 -1.46 +0.07", "O8 -1.321 0.210 1.195 -1.46 +0.13", "O9 1.206 -0.206 1.667 -1.46 +0.09", "Sc10 -0.086 1.479 -2.587 +2.05 +0.28", "Sc11 2.469 1.068 0.432 +2.07 +0.31", "O12 1.350 2.568 1.306 -1.39 +0.31", "Sc13 -2.506 1.763 0.379 +2.07 +0.28", "Sc14 -0.024 1.400 2.461 +2.07 +0.24", "Sc15 -0.038 3.905 0.386 +2.08 +0.28", "Sc16 -2.481 -3.089 0.390 +2.07 +0.18", "Sc17 2.057 -1.059 -2.089 +2.08 +0.51", "O18 1.355 0.273 -3.542 -1.38 +0.37", "O19 3.512 -0.073 -1.003 -1.38 +0.34", "O20 -1.445 2.619 -3.637 -1.37 +0.34", "O21 3.929 0.372 1.676 -1.37 +0.32"]}, "references": {"Al_Sc(0)": "One Al lies on a 6-fold site of Sc, with 6 O at 1.97 Å. The site of Sc that holds Al is of kind 1 of 2, which has 6 O at 2.12 Å in the perfect crystal."}, "primitive_cell_Å": ["4.9169 4.9169 4.9169", "4.9169 -4.9169 -4.9169", "-4.9169 4.9169 -4.9169"], "supercell_matrix": [[1, 2, 1], [-2, -1, -1], [-1, 0, 1]], "nearest_image_Å": 13.9}, "run_times": ["r²SCAN relaxation in VASP, with core levels and a triplet's single point, 2 runs (160 to 161 atoms): 793 to 1,287 s each on 16 vCPUs (AMD EPYC, Intel Xeon).", "r²SCAN relaxation of the perfect cell in VASP, with core levels (160 atoms): 527 s on 16 vCPUs (AMD EPYC).", "r²SCAN single point in VASP, and its Bader charges in critic2, 3 runs (160 to 161 atoms): 238 to 427 s each on 16 vCPUs (AMD EPYC).", "r²SCAN single points without a core hole and with each, in VASP, from a semilocal warm-up, 4 runs (160 to 161 atoms): 602 to 3,063 s each on 16 vCPUs (AMD EPYC).", "HSE06 single point without a core hole, in VASP, from a semilocal warm-up, 3 runs (160 to 161 atoms): 1,832 to 2,048 s each on 16 vCPUs (AMD EPYC, Intel Xeon).", "HSE06 single point with a core hole, in VASP, from a semilocal warm-up, 7 runs (160 to 161 atoms): 1,684 to 2,992 s each on 16 vCPUs (AMD EPYC, Intel Xeon).", "PBEsol single points without a core hole and with each, in VASP, from a semilocal warm-up, 4 runs (160 to 161 atoms): 377 to 1,525 s each on 16 vCPUs (AMD EPYC, Intel Xeon).", "PBEsol single point without a core hole, in VASP, from a semilocal warm-up (160 atoms): 157 s on 16 vCPUs (AMD EPYC)."]}